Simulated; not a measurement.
{"formula": "TlTmSe2", "space_group": "R-3m", "property": "band gap", "method": {"name": "HSE06, without phonons or spin–orbit coupling, but for the values that name the coupling", "program": "our DFT code", "known_error": "In our tests on six semiconductors with 4f electrons in the core, HSE06's gap was narrower than the measured one, mostly an edge of absorption, by 0.35 eV on average and by up to 0.6."}, "notes": ["Real 4f levels can lie within the gap, and absorb light below it.", "Coordinates of k are in the reciprocal axes of the conventional cell.", "The remaining notes are on the crystal's structure and ground state.", "Tm is calculated as trivalent, with its 4f electrons held in the core, so their moment and levels are left out. Its PAW file is pslibrary's, regenerated with an added f projector that was set by agreement with VASP.", "The ground state's values with spin–orbit coupling are our DFT code's without it, plus the changes that VASP finds in r²SCAN, since our DFT code can't add it with our PAW files that hold 4f electrons in the core."], "caution": "The crystal's structure or ground state is in some doubt; see the notes after the results.", "structure": {"cell": {"a": 4.073, "c": 23.109}, "sites": [["Tl", "3a", 0, 0, 0], ["Tm", "3b", 0, 0, 0.5], ["Se", "6c", 0, 0, 0.2342]], "relaxed_in": "r²SCAN+rVV10", "starting_structure": "a calculated one from the Materials Project"}, "values": {"band_gap_eV": 1.57, "gap_type": "indirect", "valence_top_at": "zone-boundary point k = (0, 0, 1.5)", "conduction_bottom_at": "zone-boundary point k = (0, 0.5, 1)", "least_direct_gap_eV": 2.56, "least_direct_gap_at": "zone-boundary point k = (0, 0, 1.5)", "band_gap_with_spin_orbit_eV": 1.43, "least_direct_gap_with_spin_orbit_eV": 2.4}, "ground_state": {"method": "r²SCAN+rVV10", "program": "our DFT code", "energy_above_hull_meV_per_atom": 0, "band_gap_eV": 1.33, "band_gap_with_spin_orbit_eV": 1.19, "magnetic_order_without_4f_moments": "none"}, "notes_on_the_results": {"notes": ["The gap with spin–orbit coupling is HSE06's, less the 0.14 eV that the coupling takes from the gap in VASP's r²SCAN on this structure. That is only an estimate, and may be too wide, since VASP's band edges weren't searched for. The least direct gap with it is estimated in the same way. The coupling can't be added in our DFT code, since our PAW files with 4f electrons in the core are only scalar-relativistic.", "The remaining notes are on the crystal's structure and ground state.", "The ground state's band edges weren't searched for again with spin–orbit coupling, so its gap with that may be too wide."]}, "run_times": {"this_property": ["Our DFT code, HSE06 single point with band energies (4 atoms, 196 k-points, bands at 5 k-points): 61 s on 16 vCPUs (AMD EPYC)."]}}